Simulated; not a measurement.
{"series": "recombinative desorption, as the site changes (reaction: Cl* + H* → HCl(g); crystal: Si; face: (001)-2×1; cover of the other sites: H; a guest atom: with one C atom in the nearest like top site that isn't bonded to the site)", "what_changes": "the site", "about": "These values are gathered from the members' own records, and the series may have further members that aren't given here. A pair of members is compared in the methods that have both. The methods disagree on it if two put it in opposite orders, each by more than any stated margin, and it's otherwise too close to tell if one is within that margin. Signs are counted likewise. A percentage is null where the mean size is within the margin. Agreement between methods doesn't show that they're right.", "quantities": [{"quantity": "the barrier from the lowest earlier minimum on the surface to the saddle, in eV", "methods_and_checks": [{"for": ["at neighbouring atoms of two dimers in one row (Si–Cl and Si–H)"], "about": "Plane-wave PAW DFT on slabs in the DFT code, with no zero-point terms. A learned potential proposed the structures, r²SCAN+rVV10 converged them, and any other method is a single point on those. This sort of step missed our check against measurements. Against 6 measured barriers to the desorption of H₂ from Si, Ge and diamond, and of HCl and HBr from Ge, with zero-point terms added and the lowest of our mechanisms for each, r²SCAN+rVV10 was off by 0.33 eV on average (15% of their mean size), and too high in 4. On the same structures the error was 0.34 eV (15%) in HSE06-D3(BJ), 0.43 eV (19%) in rev-vdW-DF2, 0.49 eV (21%) in RPBE. Of 8 differences over 0.3 eV between those cases, r²SCAN+rVV10 had the right sign in 8, and was off by 0.63 eV (39%) on average. Most of the references rest on desorption peaks with an assumed prefactor, and are uncertain by about 15%. The largest misses, on diamond, are each for one mechanism. RPBE has no dispersion term, so can put a state that dispersion binds, as it does a large adsorbed molecule, far too high. The methods' agreement is therefore also counted without it."}, {"for": ["at the two atoms of one dimer (Si–Cl and Si–H)"], "about": "Plane-wave PAW DFT on slabs in the DFT code, with no zero-point terms. A learned potential proposed the structures, r²SCAN+rVV10 converged them, and any other method is a single point on those. This sort of step missed our check against measurements. Against 6 measured barriers to the desorption of H₂ from Si, Ge and diamond, and of HCl and HBr from Ge, with zero-point terms added and the lowest of our mechanisms for each, r²SCAN+rVV10 was off by 0.33 eV on average (15% of their mean size), and too high in 4. On the same structures the error was 0.34 eV (15%) in HSE06-D3(BJ), 0.43 eV (19%) in rev-vdW-DF2, 0.49 eV (21%) in RPBE. Of 8 differences over 0.3 eV between those cases, r²SCAN+rVV10 had the right sign in 8, and was off by 0.63 eV (39%) on average. Most of the references rest on desorption peaks with an assumed prefactor, and are uncertain by about 15%. The largest misses, on diamond, are each for one mechanism. RPBE has no dispersion term, so can put a state that dispersion binds, as it does a large adsorbed molecule, far too high. The methods' agreement is therefore also counted without it. A value “on a cluster” is a hybrid's on the slab, corrected to the named method on a cluster that is cut from it, and so isn't independent of that hybrid's."}], "members": [{"member": "at neighbouring atoms of two dimers in one row (Si–Cl and Si–H)", "note": "Its own record lists a doubt.", "r²SCAN+rVV10": 2.98, "HSE06-D3(BJ)": 2.97, "rev-vdW-DF2": 2.74, "RPBE": 2.72}, {"member": "at the two atoms of one dimer (Si–Cl and Si–H)", "note": "Its own record lists a doubt. Its saddle is very loose, or another motion's.", "r²SCAN+rVV10": 2.78, "CCSD(T) on a cluster": 2.78, "HSE06-D3(BJ)": 2.68, "rev-vdW-DF2": 2.53, "RPBE": 2.46, "ωB97M-V on a cluster": 2.84}], "agreement": {"margin": 0.03, "all methods but RPBE and CCSD(T) on a cluster and ωB97M-V on a cluster": {"on_each_member's_sign": {"agree": 2, "disagree": 0}, "on_each_pair's_order": {"agree": 1, "disagree": 0}}, "all methods": {"on_each_member's_sign": {"agree": 2, "disagree": 0}, "on_each_pair's_order": {"agree": 1, "disagree": 0}}, "HSE06-D3(BJ) against r²SCAN+rVV10": {"on_each_member's_sign": {"agree": 2, "disagree": 0}, "on_each_pair's_order": {"agree": 1, "disagree": 0}, "mean_difference": -0.055, "mean_absolute_difference_as_percent_of_the_mean_size": 1.9, "mean_absolute_difference_in_changes_between_members_as_percent_of_their_mean_size": 45.0}, "rev-vdW-DF2 against r²SCAN+rVV10": {"on_each_member's_sign": {"agree": 2, "disagree": 0}, "on_each_pair's_order": {"agree": 1, "disagree": 0}, "mean_difference": -0.245, "mean_absolute_difference_as_percent_of_the_mean_size": 8.5, "mean_absolute_difference_in_changes_between_members_as_percent_of_their_mean_size": 5.0}, "RPBE against r²SCAN+rVV10": {"on_each_member's_sign": {"agree": 2, "disagree": 0}, "on_each_pair's_order": {"agree": 1, "disagree": 0}, "mean_difference": -0.29, "mean_absolute_difference_as_percent_of_the_mean_size": 10.1, "mean_absolute_difference_in_changes_between_members_as_percent_of_their_mean_size": 30.0}}}, {"quantity": "the largest rise on the whole way from the reactants to the products, any desorption included, in eV", "methods_and_checks": [{"for": ["at neighbouring atoms of two dimers in one row (Si–Cl and Si–H)"], "about": "Plane-wave PAW DFT on slabs in the DFT code, with no zero-point terms. A learned potential proposed the structures, r²SCAN+rVV10 converged them, and any other method is a single point on those. This sort of step missed our check against measurements. Against 6 measured barriers to the desorption of H₂ from Si, Ge and diamond, and of HCl and HBr from Ge, with zero-point terms added and the lowest of our mechanisms for each, r²SCAN+rVV10 was off by 0.33 eV on average (15% of their mean size), and too high in 4. On the same structures the error was 0.34 eV (15%) in HSE06-D3(BJ), 0.43 eV (19%) in rev-vdW-DF2, 0.49 eV (21%) in RPBE. Of 8 differences over 0.3 eV between those cases, r²SCAN+rVV10 had the right sign in 8, and was off by 0.63 eV (39%) on average. Most of the references rest on desorption peaks with an assumed prefactor, and are uncertain by about 15%. The largest misses, on diamond, are each for one mechanism. RPBE has no dispersion term, so can put a state that dispersion binds, as it does a large adsorbed molecule, far too high. The methods' agreement is therefore also counted without it."}, {"for": ["at the two atoms of one dimer (Si–Cl and Si–H)"], "about": "Plane-wave PAW DFT on slabs in the DFT code, with no zero-point terms. A learned potential proposed the structures, r²SCAN+rVV10 converged them, and any other method is a single point on those. This sort of step missed our check against measurements. Against 6 measured barriers to the desorption of H₂ from Si, Ge and diamond, and of HCl and HBr from Ge, with zero-point terms added and the lowest of our mechanisms for each, r²SCAN+rVV10 was off by 0.33 eV on average (15% of their mean size), and too high in 4. On the same structures the error was 0.34 eV (15%) in HSE06-D3(BJ), 0.43 eV (19%) in rev-vdW-DF2, 0.49 eV (21%) in RPBE. Of 8 differences over 0.3 eV between those cases, r²SCAN+rVV10 had the right sign in 8, and was off by 0.63 eV (39%) on average. Most of the references rest on desorption peaks with an assumed prefactor, and are uncertain by about 15%. The largest misses, on diamond, are each for one mechanism. RPBE has no dispersion term, so can put a state that dispersion binds, as it does a large adsorbed molecule, far too high. The methods' agreement is therefore also counted without it. A value “on a cluster” is a hybrid's on the slab, corrected to the named method on a cluster that is cut from it, and so isn't independent of that hybrid's."}], "members": [{"member": "at neighbouring atoms of two dimers in one row (Si–Cl and Si–H)", "note": "Its own record lists a doubt.", "r²SCAN+rVV10": 3.13, "HSE06-D3(BJ)": 3.12, "rev-vdW-DF2": 3.07, "RPBE": 2.84}, {"member": "at the two atoms of one dimer (Si–Cl and Si–H)", "note": "Its own record lists a doubt.", "r²SCAN+rVV10": 3.03, "CCSD(T) on a cluster": 2.93, "HSE06-D3(BJ)": 2.98, "rev-vdW-DF2": 2.79, "RPBE": 2.5, "ωB97M-V on a cluster": 3.1}], "agreement": {"margin": 0.03, "all methods but RPBE and CCSD(T) on a cluster and ωB97M-V on a cluster": {"on_each_member's_sign": {"agree": 2, "disagree": 0}, "on_each_pair's_order": {"agree": 1, "disagree": 0}}, "all methods": {"on_each_member's_sign": {"agree": 2, "disagree": 0}, "on_each_pair's_order": {"agree": 1, "disagree": 0}}, "HSE06-D3(BJ) against r²SCAN+rVV10": {"on_each_member's_sign": {"agree": 2, "disagree": 0}, "on_each_pair's_order": {"agree": 1, "disagree": 0}, "mean_difference": -0.03, "mean_absolute_difference_as_percent_of_the_mean_size": 1.0, "mean_absolute_difference_in_changes_between_members_as_percent_of_their_mean_size": 40.0}, "rev-vdW-DF2 against r²SCAN+rVV10": {"on_each_member's_sign": {"agree": 2, "disagree": 0}, "on_each_pair's_order": {"agree": 1, "disagree": 0}, "mean_difference": -0.15, "mean_absolute_difference_as_percent_of_the_mean_size": 4.9, "mean_absolute_difference_in_changes_between_members_as_percent_of_their_mean_size": 180.0}, "RPBE against r²SCAN+rVV10": {"on_each_member's_sign": {"agree": 2, "disagree": 0}, "on_each_pair's_order": {"agree": 1, "disagree": 0}, "mean_difference": -0.41, "mean_absolute_difference_as_percent_of_the_mean_size": 13.3, "mean_absolute_difference_in_changes_between_members_as_percent_of_their_mean_size": 240.0}}}, {"quantity": "the reaction energy, in eV", "methods_and_checks": [{"for": ["at neighbouring atoms of two dimers in one row (Si–Cl and Si–H)"], "about": "Plane-wave PAW DFT on slabs in the DFT code, with no zero-point terms. A learned potential proposed the structures, r²SCAN+rVV10 converged them, and any other method is a single point on those. This sort of step missed our check against measurements. Against 6 measured barriers to the desorption of H₂ from Si, Ge and diamond, and of HCl and HBr from Ge, with zero-point terms added and the lowest of our mechanisms for each, r²SCAN+rVV10 was off by 0.33 eV on average (15% of their mean size), and too high in 4. On the same structures the error was 0.34 eV (15%) in HSE06-D3(BJ), 0.43 eV (19%) in rev-vdW-DF2, 0.49 eV (21%) in RPBE. Of 8 differences over 0.3 eV between those cases, r²SCAN+rVV10 had the right sign in 8, and was off by 0.63 eV (39%) on average. Most of the references rest on desorption peaks with an assumed prefactor, and are uncertain by about 15%. The largest misses, on diamond, are each for one mechanism. RPBE has no dispersion term, so can put a state that dispersion binds, as it does a large adsorbed molecule, far too high. The methods' agreement is therefore also counted without it."}, {"for": ["at the two atoms of one dimer (Si–Cl and Si–H)"], "about": "Plane-wave PAW DFT on slabs in the DFT code, with no zero-point terms. A learned potential proposed the structures, r²SCAN+rVV10 converged them, and any other method is a single point on those. This sort of step missed our check against measurements. Against 6 measured barriers to the desorption of H₂ from Si, Ge and diamond, and of HCl and HBr from Ge, with zero-point terms added and the lowest of our mechanisms for each, r²SCAN+rVV10 was off by 0.33 eV on average (15% of their mean size), and too high in 4. On the same structures the error was 0.34 eV (15%) in HSE06-D3(BJ), 0.43 eV (19%) in rev-vdW-DF2, 0.49 eV (21%) in RPBE. Of 8 differences over 0.3 eV between those cases, r²SCAN+rVV10 had the right sign in 8, and was off by 0.63 eV (39%) on average. Most of the references rest on desorption peaks with an assumed prefactor, and are uncertain by about 15%. The largest misses, on diamond, are each for one mechanism. RPBE has no dispersion term, so can put a state that dispersion binds, as it does a large adsorbed molecule, far too high. The methods' agreement is therefore also counted without it. A value “on a cluster” is a hybrid's on the slab, corrected to the named method on a cluster that is cut from it, and so isn't independent of that hybrid's."}], "members": [{"member": "at neighbouring atoms of two dimers in one row (Si–Cl and Si–H)", "note": "Its own record lists a doubt.", "r²SCAN+rVV10": 3.13, "HSE06-D3(BJ)": 3.12, "rev-vdW-DF2": 3.07, "RPBE": 2.74}, {"member": "at the two atoms of one dimer (Si–Cl and Si–H)", "note": "Its own record lists a doubt.", "r²SCAN+rVV10": 3.03, "CCSD(T) on a cluster": 2.93, "HSE06-D3(BJ)": 2.98, "rev-vdW-DF2": 2.79, "RPBE": 2.5, "ωB97M-V on a cluster": 3.1}], "agreement": {"margin": 0.03, "all methods but RPBE and CCSD(T) on a cluster and ωB97M-V on a cluster": {"on_each_member's_sign": {"agree": 2, "disagree": 0}, "on_each_pair's_order": {"agree": 1, "disagree": 0}}, "all methods": {"on_each_member's_sign": {"agree": 2, "disagree": 0}, "on_each_pair's_order": {"agree": 1, "disagree": 0}}, "HSE06-D3(BJ) against r²SCAN+rVV10": {"on_each_member's_sign": {"agree": 2, "disagree": 0}, "on_each_pair's_order": {"agree": 1, "disagree": 0}, "mean_difference": -0.03, "mean_absolute_difference_as_percent_of_the_mean_size": 1.0, "mean_absolute_difference_in_changes_between_members_as_percent_of_their_mean_size": 40.0}, "rev-vdW-DF2 against r²SCAN+rVV10": {"on_each_member's_sign": {"agree": 2, "disagree": 0}, "on_each_pair's_order": {"agree": 1, "disagree": 0}, "mean_difference": -0.15, "mean_absolute_difference_as_percent_of_the_mean_size": 4.9, "mean_absolute_difference_in_changes_between_members_as_percent_of_their_mean_size": 180.0}, "RPBE against r²SCAN+rVV10": {"on_each_member's_sign": {"agree": 2, "disagree": 0}, "on_each_pair's_order": {"agree": 1, "disagree": 0}, "mean_difference": -0.46, "mean_absolute_difference_as_percent_of_the_mean_size": 14.9, "mean_absolute_difference_in_changes_between_members_as_percent_of_their_mean_size": 140.0}}}]}